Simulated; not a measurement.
{"formula": "SrMg2Zn2Ga2", "space_group": "R-3m", "property": "optical response and colour of a metal", "method": {"name": "r²SCAN", "program": "dft", "known_error": "In our tests on 21 metals, its reflectance near 633 nm missed the measured one by 4 percentage points in the median, but by 19 to 28 in copper, TiN and AuAl₂, and in an earlier test by 38 in VN."}, "notes": ["The spectrum is that of independent particles, without local fields or spin–orbit coupling. The free electrons' damping isn't calculated, but taken as 0.1 eV. The transitions between bands are smeared by 0.1 eV, and their lifetimes, which would smooth peaks and dips, are left out.", "A reflectance is a flat surface's at normal incidence, and the colour is that of its mirror reflection in daylight. They and ε are means over polarisations. The film is free-standing and has that mean ε, and the sunlight is AM1.5G. The sphere is far smaller than the wavelength, and a value for a range is a mean over photon energy. The dip is the lowest clear local minimum from 390 to 750 nm, and its place is only rough.", "The lowest plasmon is taken as the first energy at which ε₁ rises through zero with an ε₂ under 2, or under 5 if that zero is sharp. The strongest peak of energy loss can lie far higher. Over 8 eV ε₁ often grazes zero, so the plasmon can be many eV wide, and another zero could have counted. Its energy hasn't been tested against measurement."], "values": {"unscreened_plasma_energy_of_free_electrons_eV": 4.32, "least_unscreened_plasma_energy_over_polarisations_eV": 2.99, "polarisation_of_plasmon_and_onset": "across c", "lowest_plasmon_eV": 11.83, "interband_onset_eV": null, "reflectance_percent": {"450 nm": 61, "550 nm": 58, "633 nm": 50, "650 nm": 49}, "permittivity_at_633_nm": {"ε1": 9.8, "ε2": 21}, "dip_in_reflectance": {"wavelength_nm": 650, "reflectance_percent": 49}, "interband_ε2": {"0.5 eV": 16, "0.75 eV": 12, "1 eV": 20, "1.25 eV": 20, "1.5 eV": 25, "2 eV": 23, "3 eV": 17, "5 eV": 4.7}, "colour_CIELAB": {"L*": 80, "a*": -4, "b*": -4, "C*": 5}, "sunlight_absorbed_by_an_opaque_piece_percent": 44, "daylight_through_a_10_nm_film_percent": 15, "width_of_hyperbolic_range_eV": 0.0, "absorption_of_a_small_sphere_in_water_um2_per_um3": {"400 to 700 nm": 11, "700 to 1350 nm": 4.4}, "mean_interband_ε2_from_800_to_2500_nm": 18}, "structure": {"cell": {"a": 4.39, "c": 26.678}, "sites": [["Sr", "3a", 0, 0, 0], ["Mg", "6c", 0, 0, 0.1359], ["Zn", "6c", 0, 0, 0.4213], ["Ga", "6c", 0, 0, 0.2479]], "relaxed_in": "r²SCAN", "starting_structure": "a calculated one from the Alexandria database"}, "ground_state": {"method": "r²SCAN", "program": "dft", "energy_above_hull_meV_per_atom": 12, "magnetic_order": "none"}, "notes_on_the_results": {"notes": ["The free electrons' plasma energy is 4.32 eV (4.8 across c and 3.0 along c). The plasmon is given for light polarised across c, where the crystal conducts best. That polarisation's ε₁ first rises through zero at 0.86 eV, but with an ε₂ of 26 that is too damped to count as a plasmon. The lowest zero that is sharp, or has little loss, is the plasmon at 11.83 eV.", "Up to 8 eV, the mean ε₂ of the transitions between bands has local peaks of 25 at 1.6 eV and 30 at 2.4 eV. For light polarised across c, the ε₂ of the transitions between bands is already over 1 at 0.3 eV, the lowest energy that is looked at, so no onset is given. A clear window, in which it stays under 1 just above the plasmon, is looked for only where the plasmon lies under 5 eV.", "At 633 nm, depending on the polarisation, it reflects 51% across c and 48% along c, a contrast of 3 points.", "Between 0.5 and 5 eV, a small sphere of it in water absorbs with its most prominent peak at 1.85 eV, where its cross-section for each volume is 7.9 μm² per μm³ and ε is 3.9 + 21i for the polarisation that absorbs most. By 5 eV that cross-section has risen further, to 89. The sphere's plasmon needs ε₁ near −3.5 and a small ε₂.", "From 2.62 eV to 3.08 eV, ε₁ is negative for one polarisation and positive for another, and that is the widest of several such stretches. But to count as hyperbolic it has to be larger in size than ε₂ in both, and no such range is 0.05 eV wide. Within that stretch it comes nearest at 2.80 eV, where ε is −12 + 21i across c and 1.3 + 15i along c."]}, "run_times": {"this_property": ["r²SCAN single point with independent-particle optics (7 atoms, 400 k-points, 89 bands, k·p interpolation between the k-points): 67 s on 4 vCPUs (AMD EPYC)."]}}